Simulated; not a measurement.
{"material": "amorphous TaYO₄ on SiGe₃", "family": "amorphous insulators on silicon, germanium and other cubic channels", "design": {"channel": "SiGe3", "host": "Ta", "guest": "Y", "share": 0.5, "nitrogen": 0}, "what": "one periodic stack of amorphous TaYO₄ and SiGe₃(001), with two interfaces", "formula": "Ta19Y19Ge64O92Si24", "method": "A stack is periodic, with two abrupt interfaces on SiGe₃(001), and has no native oxide, interlayer, hydrogen or fixed charge. The insulator has just enough extra anions to take the electrons of the faces' cut bonds. The channel is an unstrained, ordered cell of eight atoms, and not a random alloy. The insulator was melted and quenched between the faces by the learned potential PET-MAD, with every mass set to 25 u, under restraints that keep the channel whole, its back bonds free of anions, the anions apart and the film unpolarised. Then r²SCAN relaxed it for up to about eight steps at one k-point, with the channel's inner planes held, and lined up the two sides by the potentials at their atoms. The insulator's edges are medians over 6 cells of the glass alone, which PET-MAD quenched and r²SCAN relaxed. They are from PBE0 with 1/ε∞ of exact exchange, in one snapshot of PET-MAD's zero-point and 300 K vibrations. The channel's edges are HSE06's at r²SCAN's lattice, with the valence edge raised as spin–orbit coupling raises r²SCAN's. The code is our DFT code, but for the channel's lattice and spin–orbit shift and the glass's ε∞, which are VASP's.", "check_against_measurements": {"summary": "This method failed its check, against internal photoemission from one group on 12 channels and photoemission from seven groups on silicon. Between channels, a change in the insulator's conduction edge over the channel's valence edge was 0.68 eV off (root mean square), where 0.5 was allowed and predicting no change gives 0.70. A change of insulator was 0.69 eV off for electrons, against 0.64, and 0.87 for holes, against 0.92. Without silica, both were about twice as far off as predicting no change. Against internal photoemission, the conduction edges of insulators other than silica lay 0.5 eV too low on silicon, on average, and 0.5 eV too high on germanium. Barriers for holes were 0.7 eV too high on average, and Al₂O₃'s and HfO₂'s on silicon 0.9 to 2.3 eV too high. Nine of the alloy channels weren't compared, SiGe among them. The channel's gap, which the barrier for electrons subtracts, is unchecked, as are the density, the permittivity and the bonds.", "properties": {}}, "caveats": ["The potential feels no long-range field, and it sets where the ions near the interface end up, and so the interface's dipole. Melting eight pairs again in r²SCAN moved their mean barriers by up to 0.7 eV, and the standard errors leave that out.", "A stack has a gap if r²SCAN gives it over 0.3 eV at its one k-point. The others are averaged in, and the mean is unsound if they are the majority.", "By our own rule, a cell is partly crystallised if its cations' strongest Bragg peak is over half a perfect crystal's. Glassy ones have 0.15 to 0.4 of it, and some lie between.", "The hybrid's gaps of these glasses can miss those of real films by about 2 eV either way. Silica's is 9.9 eV against a measured 8.9 (Afanas'ev and Stesmans, 2000)."], "this_stack": {"electron_barrier_ev": 1.424, "hole_barrier_ev": 3.687, "r2scan_gap_at_one_k_point_ev": 0.944}, "mean_of_all_stacks": {"electron_barrier_ev": 1.85, "hole_barrier_ev": 3.262, "percent_with_a_gap": 100.0}, "partly_crystallised": false, "strongest_bragg_peak_of_the_cations": 0.267, "mean_atom_of_the_channel_faces": {"bonds_to_insulator_anions": 2.188, "bonds_to_insulator_cations": 0.0, "bonds_along_the_face": 0.0, "share_with_under_four_bonds": 0.0}, "largest_force_left_ev_angstrom": 0.238, "quench_ps": 13.8, "structure_from_learned_potential": {"lattice_angstrom": [[11.229, 0.0, 0.0], [0.0, 11.229, 0.0], [0.0, 0.0, 31.065]], "sites_fractional": [["Ge", 0.0489, 0.0081, 0.4689], ["Ge", 0.2242, 0.2389, 0.457], ["Ge", 0.0195, 0.5364, 0.4673], ["Ge", 0.2384, 0.7376, 0.4442], ["Ge", 0.512, 0.034, 0.4555], ["Ge", 0.7422, 0.2353, 0.4418], ["Ge", 0.5293, 0.511, 0.4407], ["Ge", 0.7268, 0.7347, 0.4528], ["Ge", 0.3625, 0.1301, 0.4081], ["Ge", 0.375, 0.62, 0.4026], ["Ge", 0.8903, 0.1015, 0.4087], ["Ge", 0.8772, 0.6228, 0.4115], ["Si", 0.1224, 0.3896, 0.4143], ["Si", 0.1237, 0.8875, 0.4072], ["Si", 0.6391, 0.3774, 0.3965], ["Si", 0.6239, 0.8853, 0.4099], ["Si", 0.2494, 0.0006, 0.362], ["Si", 0.2449, 0.4944, 0.3628], ["Si", 0.7489, 0.0002, 0.3627], ["Si", 0.7605, 0.5073, 0.3598], ["Ge", 0.9997, 0.2552, 0.3661], ["Ge", 0.9993, 0.7544, 0.3645], ["Ge", 0.4973, 0.2504, 0.3614], ["Ge", 0.5028, 0.7575, 0.363], ["Ge", 0.1264, 0.1236, 0.3163], ["Ge", 0.3736, 0.3764, 0.3163], ["Ge", 0.1264, 0.6236, 0.3163], ["Ge", 0.3736, 0.8764, 0.3163], ["Ge", 0.6264, 0.1236, 0.3163], ["Ge", 0.8736, 0.3764, 0.3163], ["Ge", 0.6264, 0.6236, 0.3163], ["Ge", 0.8736, 0.8764, 0.3163], ["Ge", 0.0014, 0.9986, 0.2701], ["Ge", 0.2486, 0.2514, 0.2701], ["Ge", 0.0014, 0.4986, 0.2701], ["Ge", 0.2486, 0.7514, 0.2701], ["Ge", 0.5014, 0.9986, 0.2701], ["Ge", 0.7486, 0.2514, 0.2701], ["Ge", 0.5014, 0.4986, 0.2701], ["Ge", 0.7486, 0.7514, 0.2701], ["Ge", 0.3736, 0.1236, 0.2249], ["Ge", 0.3736, 0.6236, 0.2249], ["Ge", 0.8736, 0.1236, 0.2249], ["Ge", 0.8736, 0.6236, 0.2249], ["Si", 0.1264, 0.3764, 0.2249], ["Si", 0.1264, 0.8764, 0.2249], ["Si", 0.6264, 0.3764, 0.2249], ["Si", 0.6264, 0.8764, 0.2249], ["Si", 0.2486, 0.9986, 0.1807], ["Si", 0.2486, 0.4986, 0.1807], ["Si", 0.7486, 0.9986, 0.1807], ["Si", 0.7486, 0.4986, 0.1807], ["Ge", 0.0014, 0.2514, 0.1807], ["Ge", 0.0014, 0.7514, 0.1807], ["Ge", 0.5014, 0.2514, 0.1807], ["Ge", 0.5014, 0.7514, 0.1807], ["Ge", 0.1264, 0.1236, 0.1356], ["Ge", 0.3736, 0.3764, 0.1356], ["Ge", 0.1264, 0.6236, 0.1356], ["Ge", 0.3736, 0.8764, 0.1356], ["Ge", 0.6264, 0.1236, 0.1356], ["Ge", 0.8736, 0.3764, 0.1356], ["Ge", 0.6264, 0.6236, 0.1356], ["Ge", 0.8736, 0.8764, 0.1356], ["Ge", 0.9989, 0.0076, 0.0871], ["Ge", 0.2493, 0.2455, 0.0898], ["Ge", 0.9996, 0.5035, 0.088], ["Ge", 0.2495, 0.7477, 0.0888], ["Ge", 0.5063, 0.9958, 0.0872], ["Ge", 0.7509, 0.2516, 0.0892], ["Ge", 0.5027, 0.5029, 0.0867], ["Ge", 0.7495, 0.7456, 0.0885], ["Ge", 0.3681, 0.1108, 0.0439], ["Ge", 0.3609, 0.6124, 0.0403], ["Ge", 0.8502, 0.1135, 0.0398], ["Ge", 0.8574, 0.6106, 0.041], ["Si", 0.1312, 0.3746, 0.0462], ["Si", 0.1319, 0.8776, 0.0453], ["Si", 0.6354, 0.3811, 0.0427], ["Si", 0.6217, 0.8611, 0.04], ["Si", 0.2727, 0.9643, 0.9974], ["Si", 0.2671, 0.4606, 0.9964], ["Si", 0.7513, 0.899, 0.9825], ["Si", 0.7632, 0.4347, 0.9828], ["Ge", 0.9783, 0.2717, 0.0058], ["Ge", 0.9826, 0.7669, 0.0069], ["Ge", 0.4803, 0.2647, 0.0068], ["Ge", 0.4697, 0.7553, 0.9954], ["O", 0.67, 0.2709, 0.7405], ["Y", 0.4781, 0.2295, 0.7147], ["Y", 0.6817, 0.1069, 0.6324], ["O", 0.7651, 0.7696, 0.5063], ["Ta", 0.2153, 0.8351, 0.5398], ["Ta", 0.6747, 0.1742, 0.9276], ["O", 0.6787, 0.9638, 0.7698], ["O", 0.7149, 0.6351, 0.8692], ["O", 0.8446, 0.965, 0.6226], ["Ta", 0.1243, 0.1185, 0.9148], ["Y", 0.4165, 0.2818, 0.8948], ["O", 0.3563, 0.7762, 0.8146], ["O", 0.8056, 0.1517, 0.8878], ["O", 0.0859, 0.3293, 0.6183], ["O", 0.1534, 0.8937, 0.7993], ["O", 0.5748, 0.1605, 0.8762], ["O", 0.9113, 0.3414, 0.8001], ["O", 0.1999, 0.0886, 0.6141], ["O", 0.3766, 0.3693, 0.982], ["Y", 0.8291, 0.946, 0.8942], ["Ta", 0.9062, 0.9229, 0.677], ["O", 0.8898, 0.84, 0.7365], ["Y", 0.5451, 0.8838, 0.7191], ["Ta", 0.5294, 0.9302, 0.5639], ["O", 0.2126, 0.0367, 0.9579], ["O", 0.8168, 0.0695, 0.6948], ["O", 0.9014, 0.4981, 0.6282], ["O", 0.6849, 0.9144, 0.8489], ["O", 0.3109, 0.7812, 0.4928], ["O", 0.3011, 0.1495, 0.691], ["Y", 0.793, 0.7953, 0.7962], ["O", 0.1581, 0.788, 0.7129], ["O", 0.8995, 0.3682, 0.7105], ["O", 0.0689, 0.2363, 0.6897], ["Ta", 0.0157, 0.2741, 0.7453], ["O", 0.0557, 0.98, 0.677], ["Y", 0.0983, 0.3953, 0.9096], ["O", 0.684, 0.9861, 0.5626], ["O", 0.7278, 0.3112, 0.9534], ["O", 0.0117, 0.7211, 0.9546], ["Ta", 0.5888, 0.3163, 0.5134], ["O", 0.9213, 0.7549, 0.659], ["O", 0.4915, 0.0955, 0.7802], ["O", 0.922, 0.989, 0.4993], ["Ta", 0.0831, 0.8917, 0.8563], ["O", 0.5958, 0.755, 0.7742], ["O", 0.3423, 0.2289, 0.8308], ["Ta", 0.7528, 0.6684, 0.6492], ["O", 0.8182, 0.7029, 0.5885], ["O", 0.5255, 0.2293, 0.5588], ["O", 0.4986, 0.0223, 0.6128], ["O", 0.9816, 0.5321, 0.5219], ["O", 0.1087, 0.4104, 0.7603], ["O", 0.4434, 0.9727, 0.852], ["O", 0.5166, 0.1989, 0.9536], ["Y", 0.7534, 0.4599, 0.7537], ["Y", 0.8638, 0.8913, 0.5541], ["O", 0.0171, 0.9794, 0.9092], ["Y", 0.9885, 0.6712, 0.7186], ["O", 0.7245, 0.1521, 0.8114], ["O", 0.2878, 0.2368, 0.508], ["O", 0.9315, 0.7957, 0.8576], ["O", 0.0521, 0.809, 0.5612], ["Ta", 0.4869, 0.6448, 0.7944], ["Ta", 0.8947, 0.1778, 0.8317], ["O", 0.7887, 0.5859, 0.7007], ["O", 0.366, 0.8696, 0.9732], ["O", 0.0348, 0.2247, 0.9533], ["Ta", 0.5936, 0.5851, 0.9042], ["O", 0.7552, 0.8098, 0.9406], ["O", 0.5019, 0.7024, 0.9395], ["O", 0.7219, 0.5416, 0.949], ["O", 0.9355, 0.0162, 0.8321], ["Ta", 0.9375, 0.3474, 0.6473], ["O", 0.7497, 0.3183, 0.4923], ["Y", 0.0184, 0.5179, 0.8152], ["O", 0.6403, 0.5711, 0.6224], ["Ta", 0.2414, 0.7627, 0.7647], ["Ta", 0.2493, 0.3289, 0.7953], ["O", 0.6205, 0.6148, 0.4719], ["Ta", 0.5863, 0.0405, 0.8273], ["Y", 0.8792, 0.6525, 0.9138], ["O", 0.6681, 0.7987, 0.6716], ["O", 0.9058, 0.1473, 0.7641], ["O", 0.2377, 0.676, 0.5738], ["O", 0.3265, 0.9213, 0.5704], ["O", 0.1908, 0.0361, 0.8633], ["O", 0.908, 0.4097, 0.9828], ["O", 0.1253, 0.6555, 0.4712], ["O", 0.0241, 0.2224, 0.8687], ["O", 0.54, 0.4314, 0.8974], ["O", 0.6126, 0.4453, 0.5501], ["Y", 0.6693, 0.6344, 0.5488], ["O", 0.5719, 0.2725, 0.656], ["O", 0.1884, 0.7922, 0.8826], ["Y", 0.3415, 0.1345, 0.5608], ["O", 0.0858, 0.161, 0.4619], ["O", 0.1644, 0.9696, 0.5079], ["O", 0.7169, 0.0264, 0.9535], ["O", 0.1293, 0.6109, 0.65], ["O", 0.5951, 0.0662, 0.7015], ["O", 0.2046, 0.5, 0.9526], ["Y", 0.0122, 0.6225, 0.5847], ["Y", 0.3038, 0.0378, 0.8021], ["O", 0.3622, 0.3575, 0.7542], ["O", 0.2364, 0.2462, 0.9111], ["O", 0.5416, 0.7671, 0.5668], ["O", 0.3832, 0.5255, 0.6375], ["O", 0.3454, 0.9126, 0.7406], ["O", 0.1182, 0.6577, 0.7804], ["O", 0.5796, 0.5122, 0.7839], ["O", 0.8271, 0.2485, 0.6248], ["O", 0.1955, 0.4309, 0.8414], ["O", 0.6056, 0.1645, 0.468], ["O", 0.4796, 0.6404, 0.8585], ["Ta", 0.2816, 0.6519, 0.6318], ["O", 0.4781, 0.401, 0.4792], ["Y", 0.245, 0.9466, 0.6775], ["Y", 0.3809, 0.8041, 0.8839], ["Y", 0.5138, 0.4016, 0.6125], ["O", 0.3358, 0.2851, 0.6132], ["O", 0.3462, 0.7918, 0.6546], ["O", 0.1535, 0.1916, 0.7768], ["O", 0.8695, 0.6077, 0.781], ["Ta", 0.21, 0.2243, 0.6449], ["O", 0.9722, 0.5126, 0.8818], ["Ta", 0.7303, 0.1155, 0.7446], ["O", 0.8879, 0.9028, 0.9991], ["O", 0.3673, 0.6433, 0.7505], ["O", 0.4703, 0.0064, 0.511]]}, "structure_after_r2scan": {"lattice_angstrom": [[11.229, 0.0, 0.0], [0.0, 11.229, 0.0], [0.0, 0.0, 31.065]], "sites_fractional": [["Ge", 0.0699, 0.0036, 0.4748], ["Ge", 0.2252, 0.2398, 0.4517], ["Ge", 0.0106, 0.5287, 0.4655], ["Ge", 0.2379, 0.7275, 0.4488], ["Ge", 0.5069, 0.0246, 0.4578], ["Ge", 0.742, 0.2247, 0.4445], ["Ge", 0.5296, 0.502, 0.4407], ["Ge", 0.72, 0.7307, 0.4518], ["Ge", 0.3656, 0.1245, 0.4079], ["Ge", 0.3749, 0.6149, 0.4047], ["Ge", 0.8917, 0.0908, 0.4105], ["Ge", 0.8714, 0.6224, 0.4111], ["Si", 0.115, 0.3863, 0.4124], ["Si", 0.1321, 0.8836, 0.4118], ["Si", 0.6432, 0.3703, 0.3982], ["Si", 0.6205, 0.8829, 0.4103], ["Si", 0.2488, 0.9979, 0.3623], ["Si", 0.2423, 0.4937, 0.3627], ["Si", 0.7474, 0.002, 0.3626], ["Si", 0.7583, 0.5039, 0.3596], ["Ge", 0.9936, 0.2498, 0.3655], ["Ge", 0.001, 0.7555, 0.366], ["Ge", 0.4988, 0.2488, 0.3614], ["Ge", 0.4999, 0.7543, 0.3632], ["Ge", 0.1264, 0.1236, 0.3163], ["Ge", 0.3736, 0.3764, 0.3163], ["Ge", 0.1264, 0.6236, 0.3163], ["Ge", 0.3736, 0.8764, 0.3163], ["Ge", 0.6264, 0.1236, 0.3163], ["Ge", 0.8736, 0.3764, 0.3163], ["Ge", 0.6264, 0.6236, 0.3163], ["Ge", 0.8736, 0.8764, 0.3163], ["Ge", 0.0014, 0.9986, 0.2701], ["Ge", 0.2486, 0.2514, 0.2701], ["Ge", 0.0014, 0.4986, 0.2701], ["Ge", 0.2486, 0.7514, 0.2701], ["Ge", 0.5014, 0.9986, 0.2701], ["Ge", 0.7486, 0.2514, 0.2701], ["Ge", 0.5014, 0.4986, 0.2701], ["Ge", 0.7486, 0.7514, 0.2701], ["Ge", 0.3736, 0.1236, 0.2249], ["Ge", 0.3736, 0.6236, 0.2249], ["Ge", 0.8736, 0.1236, 0.2249], ["Ge", 0.8736, 0.6236, 0.2249], ["Si", 0.1264, 0.3764, 0.2249], ["Si", 0.1264, 0.8764, 0.2249], ["Si", 0.6264, 0.3764, 0.2249], ["Si", 0.6264, 0.8764, 0.2249], ["Si", 0.2486, 0.9986, 0.1807], ["Si", 0.2486, 0.4986, 0.1807], ["Si", 0.7486, 0.9986, 0.1807], ["Si", 0.7486, 0.4986, 0.1807], ["Ge", 0.0014, 0.2514, 0.1807], ["Ge", 0.0014, 0.7514, 0.1807], ["Ge", 0.5014, 0.2514, 0.1807], ["Ge", 0.5014, 0.7514, 0.1807], ["Ge", 0.1264, 0.1236, 0.1356], ["Ge", 0.3736, 0.3764, 0.1356], ["Ge", 0.1264, 0.6236, 0.1356], ["Ge", 0.3736, 0.8764, 0.1356], ["Ge", 0.6264, 0.1236, 0.1356], ["Ge", 0.8736, 0.3764, 0.1356], ["Ge", 0.6264, 0.6236, 0.1356], ["Ge", 0.8736, 0.8764, 0.1356], ["Ge", 0.9995, 0.0061, 0.087], ["Ge", 0.251, 0.2439, 0.0899], ["Ge", 0.0015, 0.5007, 0.0877], ["Ge", 0.252, 0.7459, 0.0887], ["Ge", 0.5082, 0.9938, 0.0872], ["Ge", 0.7535, 0.2507, 0.089], ["Ge", 0.505, 0.5007, 0.0865], ["Ge", 0.7519, 0.7428, 0.0878], ["Ge", 0.3707, 0.1099, 0.0437], ["Ge", 0.3642, 0.6104, 0.0394], ["Ge", 0.8492, 0.1102, 0.0395], ["Ge", 0.8608, 0.6076, 0.0394], ["Si", 0.1323, 0.3701, 0.0453], ["Si", 0.1324, 0.8748, 0.0455], ["Si", 0.6383, 0.379, 0.0419], ["Si", 0.6267, 0.861, 0.039], ["Si", 0.274, 0.9632, 0.9989], ["Si", 0.2706, 0.4566, 0.9968], ["Si", 0.7568, 0.8973, 0.9811], ["Si", 0.7669, 0.4366, 0.9827], ["Ge", 0.9794, 0.2668, 0.0049], ["Ge", 0.9876, 0.7631, 0.0055], ["Ge", 0.485, 0.2612, 0.0065], ["Ge", 0.474, 0.7543, 0.9947], ["O", 0.6834, 0.2709, 0.7364], ["Y", 0.4877, 0.2244, 0.7143], ["Y", 0.6917, 0.1013, 0.6338], ["O", 0.7602, 0.7656, 0.5051], ["Ta", 0.215, 0.8346, 0.5493], ["Ta", 0.6823, 0.1732, 0.9268], ["O", 0.6978, 0.9722, 0.7715], ["O", 0.7245, 0.6323, 0.8673], ["O", 0.8522, 0.9604, 0.6199], ["Ta", 0.1315, 0.1146, 0.9142], ["Y", 0.4233, 0.2828, 0.8949], ["O", 0.3643, 0.7863, 0.8084], ["O", 0.8151, 0.1496, 0.8868], ["O", 0.0828, 0.3372, 0.6141], ["O", 0.1582, 0.8981, 0.7947], ["O", 0.5844, 0.164, 0.875], ["O", 0.9277, 0.341, 0.7997], ["O", 0.1922, 0.0974, 0.6092], ["O", 0.3811, 0.3664, 0.9823], ["Y", 0.8369, 0.9427, 0.8927], ["Ta", 0.9183, 0.9114, 0.6733], ["O", 0.9028, 0.832, 0.7317], ["Y", 0.5384, 0.8704, 0.6977], ["Ta", 0.5254, 0.923, 0.5701], ["O", 0.2152, 0.0321, 0.958], ["O", 0.8311, 0.0569, 0.6936], ["O", 0.8959, 0.5032, 0.6281], ["O", 0.6939, 0.9158, 0.8475], ["O", 0.2913, 0.7623, 0.5034], ["O", 0.3109, 0.1575, 0.6828], ["Y", 0.8, 0.7963, 0.7911], ["O", 0.1857, 0.7687, 0.7005], ["O", 0.9167, 0.381, 0.7114], ["O", 0.0771, 0.2459, 0.687], ["Ta", 0.0292, 0.2774, 0.745], ["O", 0.0707, 0.9633, 0.672], ["Y", 0.1034, 0.3918, 0.9096], ["O", 0.676, 0.9883, 0.564], ["O", 0.7312, 0.3121, 0.9519], ["O", 0.0172, 0.7165, 0.9532], ["Ta", 0.582, 0.3033, 0.5148], ["O", 0.9363, 0.7431, 0.6541], ["O", 0.5018, 0.1012, 0.779], ["O", 0.9397, 0.9852, 0.5033], ["Ta", 0.0902, 0.8902, 0.8527], ["O", 0.6021, 0.7638, 0.7642], ["O", 0.3498, 0.2273, 0.8308], ["Ta", 0.7658, 0.6538, 0.6458], ["O", 0.8228, 0.6933, 0.5845], ["O", 0.5145, 0.2066, 0.5567], ["O", 0.5223, 0.9754, 0.629], ["O", 0.9769, 0.5289, 0.5213], ["O", 0.1232, 0.4134, 0.7609], ["O", 0.4558, 0.9755, 0.8496], ["O", 0.5228, 0.197, 0.9528], ["Y", 0.7623, 0.4594, 0.7544], ["Y", 0.8558, 0.8864, 0.5521], ["O", 0.0259, 0.9733, 0.906], ["Y", 0.9989, 0.6541, 0.715], ["O", 0.7346, 0.1626, 0.8098], ["O", 0.2894, 0.2487, 0.5027], ["O", 0.9394, 0.794, 0.8545], ["O", 0.0498, 0.8015, 0.5566], ["Ta", 0.4966, 0.6575, 0.7886], ["Ta", 0.9033, 0.1777, 0.8308], ["O", 0.7921, 0.5822, 0.7001], ["O", 0.3693, 0.8699, 0.9756], ["O", 0.0377, 0.2181, 0.952], ["Ta", 0.599, 0.5909, 0.902], ["O", 0.7596, 0.8067, 0.9393], ["O", 0.5049, 0.7065, 0.9374], ["O", 0.7238, 0.5404, 0.9472], ["O", 0.9432, 0.0167, 0.829], ["Ta", 0.9445, 0.3535, 0.6484], ["O", 0.745, 0.3028, 0.4966], ["Y", 0.0349, 0.5258, 0.8143], ["O", 0.6399, 0.5697, 0.621], ["Ta", 0.2495, 0.7752, 0.7593], ["Ta", 0.2629, 0.3319, 0.795], ["O", 0.6165, 0.6097, 0.4722], ["Ta", 0.5992, 0.0449, 0.8252], ["Y", 0.8854, 0.6487, 0.9123], ["O", 0.6925, 0.7939, 0.6661], ["O", 0.9188, 0.1508, 0.7617], ["O", 0.2227, 0.6994, 0.5963], ["O", 0.3314, 0.9225, 0.582], ["O", 0.2017, 0.0303, 0.8622], ["O", 0.9116, 0.4054, 0.981], ["O", 0.114, 0.6489, 0.4687], ["O", 0.0345, 0.2178, 0.8678], ["O", 0.5358, 0.4416, 0.8948], ["O", 0.6032, 0.4336, 0.5525], ["Y", 0.6696, 0.6231, 0.5469], ["O", 0.5662, 0.2673, 0.6523], ["O", 0.1953, 0.7848, 0.8759], ["Y", 0.3219, 0.1299, 0.5513], ["O", 0.0931, 0.1556, 0.4631], ["O", 0.1841, 0.9829, 0.5187], ["O", 0.7228, 0.0234, 0.9517], ["O", 0.1256, 0.572, 0.6646], ["O", 0.609, 0.066, 0.701], ["O", 0.2088, 0.4942, 0.9525], ["Y", 0.0126, 0.6154, 0.5831], ["Y", 0.3144, 0.0397, 0.8003], ["O", 0.3787, 0.3568, 0.7548], ["O", 0.2434, 0.2418, 0.9107], ["O", 0.5465, 0.7639, 0.5651], ["O", 0.377, 0.5305, 0.6471], ["O", 0.3383, 0.9267, 0.7355], ["O", 0.1262, 0.6678, 0.7749], ["O", 0.5879, 0.5229, 0.7803], ["O", 0.8331, 0.25, 0.6303], ["O", 0.2097, 0.4329, 0.8415], ["O", 0.5996, 0.156, 0.4686], ["O", 0.4948, 0.656, 0.8535], ["Ta", 0.272, 0.6534, 0.6528], ["O", 0.4787, 0.3942, 0.4798], ["Y", 0.2643, 0.9543, 0.6671], ["Y", 0.388, 0.808, 0.8794], ["Y", 0.5024, 0.4058, 0.6143], ["O", 0.3285, 0.2965, 0.6046], ["O", 0.3821, 0.79, 0.6623], ["O", 0.1679, 0.1947, 0.7745], ["O", 0.8819, 0.6049, 0.779], ["Ta", 0.2111, 0.2338, 0.6393], ["O", 0.9823, 0.512, 0.88], ["Ta", 0.7438, 0.1137, 0.7423], ["O", 0.8947, 0.8988, 0.9963], ["O", 0.3736, 0.6518, 0.7457], ["O", 0.4604, 0.9928, 0.5137]]}, "definitions": "The barrier for holes is the channel's valence edge less the insulator's, and that for electrons is the insulator's conduction edge less the channel's. By our own rule, the glass's valence edge passes over one filled level for every 20 anions, which in oxides usually puts it 0.2 to 0.7 eV under the highest, and with nitrogen can put it further. Its conduction edge passes over up to as many empty levels that are spread over fewer than ten atoms.", "run_times": ["r²SCAN and HSE06 on the channel's crystal in our DFT code (8 atoms): 227 s on 16 vCPUs (AMD EPYC).", "melt, quench and vibrations of the glass with PET-MAD, 6 runs (96 atoms): 1,339 to 1,531 s each on 4 vCPUs (AMD EPYC).", "r²SCAN relaxation of the glass in our DFT code, 6 runs (96 atoms): 94 to 526 s each on 16 vCPUs (AMD EPYC, Intel Xeon).", "levels of the glass in our DFT code, once with HSE06 and twice with dielectric-dependent PBE0, 6 runs (96 atoms): 187 to 313 s each on 16 vCPUs (AMD EPYC, Intel Xeon).", "melt and quench of the insulator on the channel with PET-MAD, 10 runs (218 atoms): 567 to 1,190 s each on 16 vCPUs (AMD EPYC, Intel Xeon).", "r²SCAN relaxation of the stack in our DFT code, 10 runs (218 atoms): 176 to 530 s each on 16 vCPUs (AMD EPYC, Intel Xeon)."]}